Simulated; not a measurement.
{"what": "The least recoil energy that knocks Br off a surface, as in sputtering and in the ion step of plasma atomic layer etching", "surface": "bare Ge(100), with buckled dimers (p(2×2)), then modified (added HBr: 6 in the cell, or 4.7 per nm²)", "kick": "It's given to the Br atom, along the outward normal.", "series": "Other records change the material, its ending, the modifier, its coverage, the kicked atoms or the angle.", "method": "Born–Oppenheimer molecular dynamics in plane-wave PAW DFT, with r²SCAN in VASP, a cutoff of 400 eV and no dipole correction. It has a shifted 2×2 mesh, Gaussian smearing of 0.08 eV, whose free energy it follows, and the PAW files Br, Ge and H.", "search": "The kicked atoms are given one common velocity, and the rest start still, at 0 K. Velocity Verlet moves them on VASP's forces, with no thermostat and a time step that keeps each move under about 0.1 Å. As bonds stretch, the electrons are solved again from spin-polarised starts, and a lower state is taken. A trial near the threshold then goes back to about where that state became the lower. The energy that it still gains is added to the outward motion of the kicked atoms and their ligands. A trial ends once the leading atom has turned back, or has come clear, with whatever it carries, by 2.5 Å more than the covalent radii's sum and at least 4 Å, or by 0.8 Å less once it's over the whole slab and pulled by under 0.2 eV/Å. One that does neither in 1.6 ps or 700 steps, or that nears the slab's next image, counts as not leaving. One that is clear counts as leaving if it has energy to spare. That is its kinetic energy along the normal, less the binding that remains and the numerical drift of the total energy, of which a hot molecule, or one with atoms that weren't kicked, is charged only its rise's share. The binding comes from the slab and the fragment calculated apart, each neutral and as it stands. Kicks are tried until one that takes it off and one that doesn't lie within 6%. That assumes that a stronger kick never does less, which can fail where the atom runs into others or can take them with it. Where that seemed likely, a weaker kick was tried too.", "limits": "This is one site and one direction, and counts only the first flight. What leaves is taken to be neutral, and the electrons stay in their lowest state that was found. Their total spin is free to change, which a real flight may be too quick for, and would then cost more. There are no vibrations, which would spread the threshold, and no spin–orbit coupling, which would lower it for a heavy open-shell atom. It isn't the ion energy at which sputtering begins, since an ion passes on only part of its energy, and that has to be turned outwards.", "check_against_measurements": "Three thresholds in r²SCAN were checked against electron-beam damage. A threshold's largest part is the energy to free an atom, which was checked by 24 elements' cohesive energies, without zero-point or spin–orbit terms. In r²SCAN those are a mean of 0.36 eV (6%) off, and the differences between elements 0.51 eV (25%), of which 94% have the right sign. The three thresholds meet the marks that were set beforehand, but those differences miss theirs, of 20%, so a comparison between elemental solids is rough. Its bonds to other elements weren't checked.", "slab": "Br₆Ge₅₆H₂₂, over 128 Å². The slab was cut from the bulk crystal, with 7 atomic layers and an H-capped back. The lowest 2 layers and their H are held. Of the surface before its modification: The p(2×2) buckling stands in for the real face's closely related c(4×2). The modified layer is the lowest, in r²SCAN+rVV10 in our DFT code, of those that learned potentials proposed after 10,607 trial structures. A plasma leaves a layer that is less ordered, and often thicker. Its lattice is r²SCAN+rVV10's, from our DFT code. Its free atoms were relaxed in r²SCAN in VASP, to a largest force of 0.04 eV/Å.", "threshold_in_r²SCAN": {"eV": 3.9, "between_eV": [3.783, 3.991], "found": "where the spare energy vanishes, by interpolation", "the_Br_leaves_just_above_it_as": "Br", "ratio_to_the_frozen_removal_energy": 1.18}, "the_kicked_atoms": {"about": "In r²SCAN, before the kick. Bonds are judged by distance, up to 1.25 times the covalent radii's sum, but none is counted between a compound's cations, and only one for an H on a non-metal. Bader's charges scatter by about 0.1 e between like atoms, and divide a bond between the host's own atoms unreliably.", "kicked_mass_Da": 79.9, "depth_of_the_Br_under_the_highest_atom_Å": 0.0, "bonds_to_the_rest_Å": {"Br–Ge": [2.33]}, "Bader_charges_e": {"the_kicked_Br": -0.43, "mean_of_the_atoms_that_hold_it": {"Ge": 0.65}}, "the_slab's_gap_on_these_k_points_eV": 1.47}, "frozen_removal_energy": {"about": "The energy to take the kicked atoms far away with every atom frozen, theirs and the slab's, as single points on the r²SCAN structure. The slab and the free atoms are each neutral, and each the lowest that a few starting spins led to. The other methods start from r²SCAN's electronic states, and only rVV10 has long-range dispersion. Nothing relaxes, so it's more than a desorption energy.", "eV": {"r²SCAN": 3.3, "r²SCAN+rVV10": 3.44, "PBEsol": 3.51, "RPBE": 2.93, "HSE06": 3.23}, "the_methods": "agree that it costs energy", "spread_eV": 0.58, "spread_%_of_r²SCAN's": 17.5, "moments_in_r²SCAN_μB": {"free Br": 1, "the slab that is left": 1.0}}, "trials_in_r²SCAN": [{"kick_eV": 3.783, "outcome": "Br comes clear, but would fall back", "after_fs": 175, "steps_calculated": 84, "highest_rise_Å": 2.68, "kinetic_energy_along_the_normal_eV": 0.21, "binding_that_remains_eV": 0.36, "spare_eV": -0.16, "gained_by_changes_of_spin_state_eV": 0.04, "drift_of_the_total_energy_%_of_the_kick": 0.3}, {"kick_eV": 3.991, "outcome": "Br leaves", "after_fs": 148, "steps_calculated": 70, "highest_rise_Å": 2.69, "kinetic_energy_along_the_normal_eV": 0.47, "binding_that_remains_eV": 0.34, "spare_eV": 0.12, "gained_by_changes_of_spin_state_eV": 0.03, "drift_of_the_total_energy_%_of_the_kick": 0.3}, {"kick_eV": 4.921, "outcome": "Br leaves", "after_fs": 111, "steps_calculated": 51, "highest_rise_Å": 2.76, "kinetic_energy_along_the_normal_eV": 1.55, "binding_that_remains_eV": 0.3, "spare_eV": 1.23, "gained_by_changes_of_spin_state_eV": 0.01, "drift_of_the_total_energy_%_of_the_kick": 0.4}], "the_slowest_flight_that_left": {"about": "In r²SCAN, after the kick of 3.991 eV. The rise, the kinetic energy and the pull are along the normal, for the centre of mass of the kicked atoms with any ligands that hung on them, less any that have broken away. Their moment is that within the PAW spheres, which hold only part of it.", "columns": ["fs", "rise_Å", "kinetic_energy_eV", "the_cell's_potential_energy_eV", "pull_back_eV_per_Å", "moment_μB"], "rows": [[18.39, 0.55, 3.19, 0.76, 2.07, 0.0], [38.19, 1.05, 2.19, 1.61, 1.82, 0.0], [60.19, 1.51, 1.44, 2.25, 1.49, 0.0], [90.99, 2.0, 0.83, 2.81, 0.94, 0.33], [132.79, 2.52, 0.52, 3.18, 0.34, 0.43]], "hardest_pull_eV_per_Å": 2.07, "at_a_rise_of_Å": 0.61, "as_Br_comes_clear": {"angle_from_the_normal_deg": 12, "kinetic_energy_of_its_sideways_motion_eV": 0.02, "kinetic_energy_of_the_slab_eV": 0.25, "largest_move_of_an_atom_of_the_slab_Å": 1.31}}, "least_energy_of_a_particle_that_could_give_the_kick": {"about": "By the kinematics of one elastic head-on collision, from the r²SCAN threshold. They hold only for one direct hit from behind the atom, as by an electron that has crossed a thin foil, and aren't thresholds for a plasma's ions.", "an_ion_eV": {"He": 21.5, "Ne": 6.06, "Ar": 4.39, "Kr": 3.9, "Xe": 4.15}, "an_electron_keV": 126.0}, "tests_of_the_method": {"The frozen removal energy in r²SCAN on a Γ-centred 3×3 mesh": {"eV": 3.3, "difference_eV": 0.0, "difference_%": 0.0}}, "structure": {"about": "In Å, with atoms counted from 0.", "cell": [[11.313, 0.0, 0.0], [0.0, 11.313, 0.0], [0.0, 0.0, 25.5]], "symbols": ["Ge", "Ge", "Ge", "Ge", "Ge", "Ge", "Ge", "Ge", "Ge", "Ge", "Ge", "Ge", "Ge", "Ge", "Ge", "Ge", "H", "H", "H", "H", "H", "H", "H", "H", "H", "H", "H", "H", "H", "H", "H", "H", "Ge", "Ge", "Ge", "Ge", "Ge", "Ge", "Ge", "Ge", "Ge", "Ge", "Ge", "Ge", "Ge", "Ge", "Ge", "Ge", "Ge", "Ge", "Ge", "Ge", "Ge", "Ge", "Ge", "Ge", "Ge", "Ge", "Ge", "Ge", "Ge", "Ge", "Ge", "Br", "H", "Ge", "H", "H", "Br", "H", "Br", "Ge", "Ge", "Ge", "Ge", "Ge", "H", "Br", "Ge", "Ge", "Ge", "H", "Br", "Br"], "positions": [[8.485, 5.657, 2.938], [0.0, 8.485, 2.938], [8.485, 0.0, 2.938], [0.0, 2.828, 2.938], [2.828, 5.657, 2.938], [5.657, 8.485, 2.938], [2.828, 0.0, 2.938], [5.657, 2.828, 2.938], [9.899, 4.243, 4.352], [1.414, 7.071, 4.352], [9.899, 9.899, 4.352], [1.414, 1.414, 4.352], [4.243, 4.243, 4.352], [7.071, 7.071, 4.352], [4.243, 9.899, 4.352], [7.071, 1.414, 4.352], [7.63, 4.815, 2.007], [9.34, 6.498, 2.007], [0.842, 9.34, 2.007], [10.472, 7.63, 2.007], [7.648, 10.459, 2.0], [9.322, 0.855, 2.0], [10.459, 1.992, 2.0], [0.855, 3.665, 2.0], [1.992, 4.802, 2.0], [3.665, 6.511, 2.0], [4.802, 7.648, 2.0], [6.511, 9.322, 2.0], [1.974, 10.472, 2.007], [3.683, 0.842, 2.007], [4.815, 1.974, 2.007], [6.498, 3.683, 2.007], [0.014, 5.652, 5.761], [2.85, 8.475, 5.762], [11.309, 0.017, 5.762], [2.807, 2.838, 5.762], [5.643, 5.661, 5.761], [8.485, 8.495, 5.755], [5.662, 11.296, 5.762], [8.485, 2.818, 5.755], [1.409, 4.246, 7.218], [4.248, 7.068, 7.218], [1.446, 9.924, 7.135], [4.211, 1.389, 7.135], [7.046, 4.222, 7.14], [9.924, 7.091, 7.14], [7.082, 9.894, 7.201], [9.889, 1.419, 7.201], [2.828, 5.657, 8.657], [5.678, 8.478, 8.642], [2.828, 0.0, 8.602], [5.613, 2.783, 8.531], [8.485, 5.657, 8.492], [11.357, 8.53, 8.531], [8.485, 0.001, 8.635], [-0.021, 2.835, 8.643], [4.288, 4.201, 10.031], [7.125, 7.014, 10.028], [7.021, 1.424, 9.999], [9.846, 4.3, 10.028], [6.19, 5.119, 11.286], [7.958, 3.315, 11.257], [10.78, 6.194, 11.286], [8.373, 2.727, 13.471], [1.5, 4.195, 11.536], [5.745, -0.059, 11.439], [4.158, 7.117, 11.532], [4.946, 0.722, 12.486], [11.285, 5.687, 13.494], [6.732, 10.285, 12.11], [5.685, 5.626, 13.494], [9.947, 9.889, 9.998], [1.384, 1.376, 10.022], [9.012, 7.998, 11.256], [-0.084, 11.366, 11.439], [2.547, 3.078, 11.326], [10.248, 12.332, 12.121], [3.022, 2.416, 13.503], [4.272, 9.937, 10.022], [1.369, 7.112, 10.031], [3.111, 8.234, 11.326], [0.721, 10.581, 12.478], [13.952, 8.894, 13.504], [8.597, 8.586, 13.471]], "held_atoms": [0, 1, 2, 3, 4, 5, 6, 7, 8, 9, 10, 11, 12, 13, 14, 15, 16, 17, 18, 19, 20, 21, 22, 23, 24, 25, 26, 27, 28, 29, 30, 31], "kicked_atoms": [77], "direction_of_the_kick": [0, 0, 1], "moves_of_over_0.2_Å_by_the_end_of_the_trial_at_3.991_eV": {"Ge 56": [-0.12, -0.14, 0.28], "H 64": [0.41, -0.42, 1.17], "H 67": [-0.26, 0.25, -0.18], "H 69": [-0.24, 0.24, 0.36], "Ge 72": [0.13, 0.11, 0.31], "Ge 75": [0.31, -0.29, 0.64], "Br 77": [-0.17, 0.22, 2.69]}}, "run_times": ["r²SCAN relaxation in VASP (84 atoms): 349 s on 32 vCPUs (Intel Xeon).", "single point in VASP (r²SCAN), 7 runs (83 to 84 atoms): 83 to 438 s each on 32 vCPUs (AMD EPYC, Intel Xeon).", "single points of a free atom or molecule in VASP, in several spin states (r²SCAN) (1 atoms): 54 s on 16 vCPUs (AMD EPYC).", "a leg of a r²SCAN trajectory in VASP, 4 runs (84 atoms): 1,751 to 4,717 s each on 32 vCPUs (AMD EPYC, Intel Xeon).", "single points in VASP (r²SCAN, r²SCAN+rVV10, PBEsol, RPBE), 2 runs (83 to 84 atoms): 158 to 340 s each on 32 vCPUs (AMD EPYC).", "single points of a free atom or molecule in VASP, in several spin states (r²SCAN, r²SCAN+rVV10, PBEsol, RPBE) (1 atoms): 83 s on 16 vCPUs (AMD EPYC).", "r²SCAN single point in VASP, with Bader's charges by critic2 (84 atoms): 156 s on 32 vCPUs (Intel Xeon).", "single points in VASP (r²SCAN, HSE06), 2 runs (83 to 84 atoms): 1,146 to 2,726 s each on 32 vCPUs (AMD EPYC, Intel Xeon).", "single points of a free atom or molecule in VASP, in several spin states (r²SCAN, HSE06) (1 atoms): 62 s on 16 vCPUs (Intel Xeon)."]}